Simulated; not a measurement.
{"formula": "Y4BBr6", "space_group": "C2/c", "property": "orbital make-up of the electronic states", "method": {"name": "r²SCAN+rVV10, with Löwdin's projections of the states", "program": "our DFT code", "known_error": "In our tests on 61 crystals, our DFT code and VASP agreed within 0.05 eV on a centre and 1 point on a share nine times in ten, but another choice of orbitals often changes a share by 10 to 60% of itself, and typically moves a centre by 0.1 eV, or by 0.3 for an early metal's d and 0.7 for a metal's p."}, "notes": ["Our DFT code projects the states on free atoms' orbitals, made orthogonal by Löwdin's method, and our own script averages over energy, so counts and shares are approximate.", "A shell's centre is the mean energy of the middle 80% of its filled states, over all its element's atoms, and its marks are the means around their 10% and 90% points. Its count includes its share of the bonds, so a formally empty shell has one too.", "Energies are from the Fermi level, and states are counted down to −17 eV. A shell may have gaps between its marks, so its centre is a mean and needn't be a level. Weight in a distant band can pull a mark far out, and the centre too.", "Densities of states are of both spins, and are converged to about 5%, except beside narrow peaks and in dips. Those at the Fermi level are averaged over about 0.1 eV, so beside a steep edge they take in its tail.", "The rest of the states lies in shells that aren't named, such as most elements' outer s, or in no orbital, as between the atoms. Most metals' empty p shells aren't projected on, so their neighbours' counts and shares take in part of that weight.", "The d shell of Y is wide enough to take in part of the neighbours' states, so its weight in the filled states and at the Fermi level can be too high.", "These states are calculated without spin–orbit coupling, which would split Br 4p.", "The remaining notes are on the crystal's structure and ground state.", "Without a U, r²SCAN+rVV10 can turn an insulating oxide or halide with moments into a metal.", "r²SCAN+rVV10 can give a metal moments that are too large, or that the real one lacks, and can choose the wrong order."], "values": {"filled_shells": {"Y 4d": {"electrons_per_atom": 1.8, "centre_eV": -3.33, "lower_mark_eV": -6.2, "upper_mark_eV": -0.5}, "B 2p": {"electrons_per_atom": 2.7, "centre_eV": -1.45, "lower_mark_eV": -2.0, "upper_mark_eV": -1.1}, "Br 4p": {"electrons_per_atom": 5.3, "centre_eV": -5.02, "lower_mark_eV": -6.2, "upper_mark_eV": -3.9}}, "states_at_the_fermi_level_per_eV_per_atom": 0.3, "mean_states_per_eV_per_atom_in_ranges_from_the_fermi_level": {"−1.5 to 0 eV": 0.27, "−0.3 to 0 eV": 0.26, "0 to 0.3 eV": 0.27, "0 to 1.5 eV": 0.29}, "shares_at_the_fermi_level_percent": {"Y 4d": 90, "Br 4p": 6, "B 2p": 1, "the rest": 3}, "states_at_the_fermi_level_per_eV_per_atom_of_its_element": {"Y 4d": 0.74, "B 2p": 0.044, "Br 4p": 0.031}}, "structure": {"cell": {"a": 17.75, "b": 11.13, "c": 12.489, "beta": 97.72}, "sites": [["Y", "8f", 0.0312, 0.112, 0.0902], ["Y", "8f", 0.0358, 0.3511, 0.6062], ["Y", "8f", 0.0941, 0.1228, 0.8115], ["Y", "8f", 0.1676, 0.1212, 0.5497], ["B", "8f", 0.0372, 0.1254, 0.6064], ["Br", "8f", 0.0374, 0.3781, 0.1078], ["Br", "8f", 0.1093, 0.3838, 0.823], ["Br", "8f", 0.1113, 0.14, 0.3173], ["Br", "8f", 0.1815, 0.1319, 0.0318], ["Br", "8f", 0.1815, 0.3767, 0.5348], ["Br", "8f", 0.2463, 0.1206, 0.7548]], "relaxed_in": "r²SCAN+rVV10", "starting_structure": "a measured one from the Crystallography Open Database"}, "ground_state": {"method": "r²SCAN+rVV10", "program": "our DFT code", "energy_above_hull_meV_per_atom": 0, "magnetic_order": "ferromagnetic", "kind_of_order_is_decided_in_this_method": false}, "notes_on_the_results": {"notes": ["Within 1.5 eV of the Fermi level the density of states, per eV and atom and averaged over about 0.1 eV, is highest (0.79) at −1.15 eV. It stays above half of that from −1.88 to −1.02 eV, which reaches beyond those 1.5 eV. Unaveraged, it is under 0.002, as in a gap or a very light band, from about −1.02 to −0.47 eV.", "The remaining notes are on the crystal's structure and ground state.", "An estimate puts this formula's other structure higher. It rests on a stored DFT result in our DFT code's r²SCAN, shifted by a fit to the scale of our DFT code's r²SCAN+rVV10. Only the shift depends on a structure that a learned potential relaxed.", "The ground state's Fermi level lies about 0.5 eV above a gap of about 0.6 eV, with 4 electrons between them for every 44 atoms."]}, "run_times": {"this_property": ["Our DFT code, r²SCAN+rVV10 single point with density of states (44 atoms, 48 k-points, 294-point k-mesh for the density of states, spin-polarised): 11 min on 16 vCPUs (AMD EPYC)."]}}